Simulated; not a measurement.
{"subject": "Diffusion of one B adatom on bare NiSi(010), in the setting Pnma, whose b is the shortest axis", "series": ["Adatoms on bare NiSi(010), in the setting Pnma, whose b is the shortest axis, in which the adatom changes", "B adatoms on bare faces of compounds and semiconductors, in which the substrate changes"], "substrate": "The cell has Ni₄₀Si₄₀ and one adatom, in 10.18 × 11.09 Å at 90°, and is 22.1 Å high. The slab was cut from the bulk crystal, with 5 atomic layers. The lowest 2 are held at the bulk's places. Its lattice constants are r²SCAN+rVV10's. This five-layer slab takes a (1×2) distortion of up to 0.5 Å, which is calculated and not a measured one, and an adsorbate can change it. So a structure in which the slab's atoms have moved far can count some of that gain as binding. The clean slab was relaxed in each semilocal method, also from one random shake, which found nothing lower by over 0.02 eV.", "method": {"r²SCAN+rVV10": "Plane-wave PAW in the DFT code, with a cutoff of 510 eV (the middle of a smooth one), 3 × 3 k-points centred on Γ, Gaussian smearing of 0.15 eV extrapolated to zero, and a dipole correction. Sites and saddles were run without spin, unless a test of each found a lower magnetic state. Each site and saddle is converged to 0.03 eV/Å on DFT's own forces, and each saddle's DFT curvature along its path is negative or nearly zero, unless a doubt says otherwise. Forces had an SCF tolerance of 1e-6 eV an atom, which is looser than the default. Each energy had the default, and the program's search for lower electronic states.", "rev-vdW-DF2": "Converged in the same way in the same cell, with a cutoff of 420 eV. r²SCAN+rVV10's points didn't give its barriers, so it had a search of its own, from those paths.", "RPBE": "Converged in the same way in the same cell, with a cutoff of 420 eV. Its points began at r²SCAN+rVV10's, and it had no search of its own for other sites or paths.", "search": "The learned potential PET-OMat-S v1.0.0 and then PET-MAD-S v1.6.0, corrected to this case's 92 r²SCAN+rVV10 points, proposed the structures. From 25 unlike places it found 15 sites and traced 40 paths between sites. Exchange with the surface's atoms isn't covered. Every energy here is DFT's, but which sites a saddle joins, and the stability of each point in other directions, rest on that corrected potential.", "left_out": "The energies have no zero-point or thermal part, and no spin–orbit coupling. The cell is neutral, and the surface has no defects but those named."}, "known_errors": ["Against 87 measured barriers on flat faces, mostly of metals, r²SCAN+rVV10's median error is 26% (0.08 eV), more often too high than too low, which misses our mark of 20%. Between cases that share an adatom or a substrate and differ by over 0.1 eV, it has the right order in 169 of 186 pairs, with a mean error of 47% of the mean difference. The measurements have errors too, and those of different laboratories sometimes differ severalfold. Only 9 of them aren't on metals (Ge(001), Si(001), TiO2(110), graphene), and there the median error is 31% (0.09 eV), or 26% in PBEsol.", "Against 26 measured adsorption energies of metal atoms, nearly all on metals, r²SCAN+rVV10's median error is 26% (0.53 eV; always guessing the measured median gives 15%), and it binds too strongly in 21. That misses our mark of 10%.", "A harder search from other starts, begun on another potential, was made for 19 random cases of this sort (4 slower ones, on the less symmetric faces above all, had not ended, and may do worse). It changed 1 of 18 barriers by over 0.03 eV (+0.12 eV), and 3 more had a value in only one of the searches. Rearranged structures are only met by chance, and it met one over 0.1 eV below the usual search's lowest in 4 of those cases. In one its lowest site was 0.1 eV (3%) lower.", "Thicker or wider slabs of this sort weren't tried with an adatom."], "meanings": "An adsorption energy is from the clean slab and the free atom, and is negative where the atom binds. A barrier for hopping is the highest saddle on the lowest route that was found from the adatom's lowest site to a copy of it, less that site's energy. A structure counts as rearranged, and not as a site, if an atom of the slab has left its place, or if the adatom lies over 2 Å below where it would touch the slab from above (by covalent radii).", "doubts": ["Some of these results are doubtful; see the notes after them."], "energies_eV": {"adsorption energy": {"r²SCAN+rVV10": -6.042, "rev-vdW-DF2": -5.861, "RPBE": -5.558}}, "not_found": ["The barrier for hopping in the easiest direction isn't given, as the searches disagree on the route. r²SCAN+rVV10's has its top at 0.92 eV, and at 0.90 in rev-vdW-DF2, whose own search found another at 0.70. Which of them is right wasn't settled.", "Nor is the barrier for hopping in any other direction."], "agreement_between_methods": ["The adsorption energy spans 0.484 eV among these 3 methods, or 8% of their mean size.", "They agree on the sign of each energy that more than one of them gives."], "sites_and_saddles_in_r²SCAN+rVV10": {"lowest site": {"nearest_neighbours_A": "1 Si at 2.00, 1 Ni at 2.01, 1 Ni at 2.02, 1 Si at 2.21, 1 Ni at 2.27, 1 Ni at 2.29", "height_over_the_clean_slab's_outermost_atom_A": -0.29, "most_displaced_atom_of_the_slab": "Si, by 1.20 Å, with its neighbours 1 B at 2.00, 1 Si at 2.37, 1 Ni at 2.40, 1 Ni at 2.51, 1 Ni at 2.55, 1 Si at 2.68 Å", "adatom's_Bader_charge_e": -0.78, "adatom's_Hirshfeld_moment_muB": 0.0, "change_in_the_work_function_eV": 0.09, "atoms_around_the_adatom_A": "B 0.00 0.00 0.00; Si -0.39 1.75 0.87; Ni -1.65 -1.14 0.15; Ni 0.78 -1.86 0.14; Si 1.77 -0.46 -1.24; Ni -1.57 1.04 -1.27; Ni 0.90 1.68 -1.28; Si -0.74 -2.38 -1.41; Si -0.02 0.48 -3.01; Si -3.26 -0.48 -1.29; Ni 3.36 -1.15 0.20; Ni 0.85 -1.72 -3.00; Si -2.58 2.48 0.37; Si -0.76 3.27 -1.31; Ni -1.70 -1.02 -3.01; Si 2.60 2.50 0.34; Ni 3.45 1.07 -1.21; Ni 0.76 3.78 0.31; Si -2.48 -3.32 0.27; Si 2.55 -3.28 0.26"}, "saddle of the hop in the easiest direction, whose barrier isn't given": {"energy_over_the_lowest_site_eV": 0.919, "nearest_neighbours_A": "1 Ni at 1.89, 1 Si at 1.98", "height_over_the_clean_slab's_outermost_atom_A": 0.17, "most_displaced_atom_of_the_slab": "Si, by 0.99 Å, with its neighbours 1 B at 1.98, 1 Ni at 2.33, 1 Si at 2.41, 1 Ni at 2.42, 1 Ni at 2.55, 1 Si at 2.65, 1 Si at 2.77, 1 Ni at 2.77 Å", "adatom's_Bader_charge_e": -0.88, "adatom's_Hirshfeld_moment_muB": 0.0, "change_in_the_work_function_eV": 0.07, "adatom's_rough_share_of_the_motion_along_the_path": 0.78, "atoms_around_the_adatom_A": "B 0.00 0.00 0.00; Ni 0.04 -1.87 -0.29; Si -1.22 1.54 0.22; Si 0.90 -0.57 -1.89; Si 1.51 1.83 -0.03; Ni 0.03 1.55 -1.86; Ni -2.33 -0.94 -0.32; Ni 2.36 -0.91 -0.16; Ni -2.50 1.01 -1.92; Ni 2.59 0.95 -1.94; Si -1.55 -2.41 -1.77; Ni -0.10 3.54 -0.21; Si -0.92 0.32 -3.52; Si 1.76 -3.25 -0.07; Ni -0.05 -1.87 -3.49; Si -1.63 3.15 -1.85; Si -3.51 2.20 -0.19"}, "saddle of the hop in another direction, whose barrier isn't given": {"energy_over_the_lowest_site_eV": 1.265, "nearest_neighbours_A": "1 Ni at 1.97, 1 Si at 1.99, 1 Ni at 2.19, 1 Ni at 2.30", "height_over_the_clean_slab's_outermost_atom_A": -0.39, "most_displaced_atom_of_the_slab": "Si, by 1.14 Å, with its neighbours 1 B at 1.99, 1 Ni at 2.37, 1 Si at 2.43, 1 Ni at 2.51, 1 Ni at 2.52, 1 Ni at 2.60 Å", "adatom's_Bader_charge_e": -0.73, "adatom's_Hirshfeld_moment_muB": 0.0, "change_in_the_work_function_eV": 0.04, "adatom's_rough_share_of_the_motion_along_the_path": 0.01, "atoms_around_the_adatom_A": "B 0.00 0.00 0.00; Ni 0.96 -1.69 0.27; Si -0.21 1.74 0.94; Ni -1.34 1.12 -1.31; Ni -2.16 0.17 0.78; Si 1.99 -0.40 -1.14; Ni 1.12 1.72 -1.19; Si -0.58 -2.20 -1.16; Si 0.22 0.50 -2.92; Si -2.99 -0.47 -1.26; Ni -1.47 -1.00 -2.89; Si -2.50 2.38 0.45; Ni 1.06 -1.68 -2.90; Si -0.55 3.32 -1.23; Si 2.86 2.48 0.44; Ni 3.70 -0.92 0.29; Ni 0.97 3.73 0.42; Ni 3.70 1.12 -1.17; Si 2.80 -2.99 0.33; Ni 1.11 -3.81 -1.18"}, "other site 1": {"energy_over_the_lowest_site_eV": 0.172, "nearest_neighbours_A": "1 Si at 1.98, 1 Si at 2.04, 1 Ni at 2.19, 1 Ni at 2.20, 1 Si at 2.23, 1 Ni at 2.25", "height_over_the_clean_slab's_outermost_atom_A": 0.19, "most_displaced_atom_of_the_slab": "Si, by 0.87 Å", "adatom's_Bader_charge_e": -1.21, "adatom's_Hirshfeld_moment_muB": 0.0, "change_in_the_work_function_eV": 0.08, "atoms_around_the_adatom_A": "B 0.00 0.00 0.00; Si 0.40 -1.94 0.00; Si -1.94 0.64 -0.02; Ni 1.39 -0.31 -1.66; Ni 1.21 1.83 -0.17; Si -0.28 1.34 -1.76; Ni -1.10 -0.94 -1.72; Si 3.08 0.61 -0.12; Ni -1.26 2.92 -0.25; Ni -1.28 -3.45 -0.21; Si 2.27 -2.50 -1.68; Si 0.49 -1.49 -3.44; Ni -3.64 -0.34 -1.59; Si -2.08 0.22 -3.44; Si -2.72 -2.54 -1.70; Ni 1.34 1.74 -3.47; Si 0.64 4.13 -0.18"}}, "in_the_other_searches": {"rev-vdW-DF2": {"lowest site": {"nearest_neighbours_A": "1 Si at 2.01, 1 Ni at 2.02, 1 Ni at 2.05, 1 Si at 2.22, 1 Ni at 2.28, 1 Ni at 2.29", "size_of_the_adatom's_moment_muB": 0.0}, "saddle of the easiest hop": {"nearest_neighbours_A": "1 Ni at 1.98, 1 Ni at 2.03, 1 Si at 2.03, 1 Ni at 2.05, 1 Ni at 2.06", "size_of_the_adatom's_moment_muB": 0.0}}}, "clean_surface": {"work_function_eV": {"r²SCAN+rVV10": 4.83, "rev-vdW-DF2": 4.97, "RPBE": 4.65}, "top_layer's_d_band_centre_from_the_Fermi_level_eV": {"r²SCAN+rVV10": {"Ni": -1.93}}}, "free_atom": {"moment_muB": {"r²SCAN+rVV10": 1.0, "rev-vdW-DF2": 1.0, "RPBE": 1.0}}, "notes_on_the_results": {"doubts": ["At the lowest site the atom lies within the top layers, with six or more of their atoms around it, so it is no ordinary adatom.", "At the lowest site an atom far from the adatom has moved by 0.5 Å, so its energy probably depends on the cell's size.", "At the saddle of the hop in another direction an atom far from the adatom has moved by 0.5 Å, so its energy probably depends on the cell's size.", "At the other site 1 an atom far from the adatom has moved by 0.7 Å, so its energy probably depends on the cell's size."]}, "run_times": ["r²SCAN+rVV10 relaxation of a clean slab (80 atoms): 416 s on 16 vCPUs (AMD EPYC).", "search for sites and paths on the learned potential PET-OMat-S v1.0.0 (81 atoms): 2,311 s on 8 vCPUs (Intel Xeon).", "r²SCAN+rVV10 single points that steer the search in the DFT code, 18 runs (81 atoms): 12 to 27 s each on one H100.", "search for sites and paths on the learned potential PET-MAD-S v1.6.0, corrected to the DFT points so far, 10 runs (81 atoms): 623 to 2,768 s each on 16 vCPUs (AMD EPYC, Intel Xeon).", "r²SCAN+rVV10 points that settle a minimum, and its search for lower states, in the DFT code, 3 runs (81 atoms): 40 to 55 s each on one H100.", "r²SCAN+rVV10 points that settle a saddle, and its search for lower states, in the DFT code, 4 runs (81 atoms): 47 to 54 s each on one H100.", "r²SCAN+rVV10 single point of a clean slab, with the search for lower states, in the DFT code (80 atoms): 361 s on 16 vCPUs (AMD EPYC).", "r²SCAN+rVV10 states of a free atom in the DFT code (1 atoms): 610 s on 8 vCPUs (Intel Xeon).", "r²SCAN+rVV10 single points for the adatom's vibrations in the DFT code, 2 runs (81 atoms): 20 to 22 s each on one H100.", "rev-vdW-DF2 relaxation of a clean slab, 2 runs (80 atoms): 69 to 359 s each on 16 vCPUs (AMD EPYC).", "rev-vdW-DF2 single point of a clean slab, with the search for lower states, in the DFT code (80 atoms): 268 s on 16 vCPUs (AMD EPYC).", "rev-vdW-DF2 states of a free atom in the DFT code (1 atoms): 83 s on 8 vCPUs (AMD EPYC).", "rev-vdW-DF2 points that settle a minimum, and its search for lower states, in the DFT code, 4 runs (81 atoms): 35 to 81 s each on one H100.", "rev-vdW-DF2 points that settle a saddle, and its search for lower states, in the DFT code, 9 runs (81 atoms): 31 to 55 s each on one H100.", "rev-vdW-DF2 single points that steer the search in the DFT code, 13 runs (81 atoms): 15 to 25 s each on one H100.", "RPBE relaxation of a clean slab, 2 runs (80 atoms): 72 to 284 s each on 16 vCPUs (AMD EPYC).", "RPBE single point of a clean slab, with the search for lower states, in the DFT code (80 atoms): 242 s on 16 vCPUs (AMD EPYC).", "RPBE states of a free atom in the DFT code (1 atoms): 189 s on 8 vCPUs (Intel Xeon).", "RPBE points that settle a minimum, and its search for lower states, in the DFT code, 2 runs (81 atoms): 31 to 44 s each on one H100.", "RPBE points that settle a saddle, and its search for lower states, in the DFT code, 3 runs (81 atoms): 33 to 53 s each on one H100."]}